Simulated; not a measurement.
{"formula": "HgInSeI", "space_group": "P3m1", "property": "effective masses", "method": {"name": "r²SCAN+rVV10 without spin–orbit coupling or phonons, as the bare bands' conductivity masses, averaged over each edge's carriers at 300 K", "program": "The DFT code and BoltzTraP2 26.3.1", "known_error": "In our tests against HSE06 with spin–orbit coupling, r²SCAN's mean masses were 8% off for the electrons of 12 semiconductors and 13% off for the holes of nine, which were mostly too light."}, "notes": ["A carrier's mass is the harmonic mean over directions.", "The distance to the next band is the least at one k-point, among the states within 0.1 eV of the edge.", "Spin–orbit coupling on its heavy atoms can change the masses markedly.", "The remaining notes are on the crystal's structure and ground state.", "Without spin–orbit coupling, a narrow gap in r²SCAN+rVV10 of a compound of Sb, Te, Hg or Tl can be too wide as well as too narrow.", "With spin–orbit coupling a gap in r²SCAN+rVV10 is usually too narrow, so it needn't be nearer the real one than the gap without."], "values": {"electron_mass_mₑ": 0.15, "electron_masses_by_direction_mₑ": {"in the ab plane": 0.16, "along c": 0.13}, "electron_density_of_states_mass_mₑ": 0.14, "effective_density_of_conduction_states_at_300_K_per_cm3": 1.3e+18, "conduction_bottom_at": "A", "distance_to_the_next_conduction_band_eV": 2.52, "hole_mass_mₑ": 0.44, "hole_masses_by_direction_mₑ": {"in the ab plane": 2.7, "along c": 0.16}, "hole_density_of_states_mass_mₑ": 1.3, "effective_density_of_valence_states_at_300_K_per_cm3": 3.8e+19, "valence_top_at": "A", "distance_to_the_next_valence_band_eV": 0.37}, "structure": {"cell": {"a": 4.106, "c": 8.925}, "sites": [["Hg", "1a", 0, 0, 0], ["In", "1a", 0, 0, 0.2976], ["Se", "1b", "1/3", "2/3", 0.4328], ["I", "1c", "2/3", "1/3", 0.7971]], "relaxed_in": "r²SCAN+rVV10", "starting_structure": "a calculated one from the Alexandria database"}, "ground_state": {"method": "r²SCAN+rVV10", "program": "dft", "energy_above_hull_meV_per_atom": 20, "magnetic_order": "none"}, "run_times": {"this_property": ["r²SCAN+rVV10 single point with band energies, 4 runs (4 atoms, 72 k-points): from 7 s (bands at 58 k-points) to 9 s (bands at 185 k-points) on 4 vCPUs, summing to 31 s.", "r²SCAN+rVV10 single point with band energies, 2 runs (4 atoms, 72 k-points, bands at 320 k-points): 8 to 10 s each on 16 vCPUs (Intel Xeon).", "BoltzTraP2, band interpolation and Boltzmann transport (4 atoms, 4 bands, 487 irreducible k-points): 35 s on 4 vCPUs (AMD EPYC).", "Together these used 9.2 vCPU-minutes."]}}